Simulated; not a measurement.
{"material": "amorphous Sb₅₀As₁₉S₃₁", "family": "infrared chalcogenide glasses", "design": {"base": "Sb", "second": "S", "second_percent": 31, "third": "As", "third_percent": 19, "fourth": null, "fourth_percent": 0}, "nominal_atomic_percent": {"As": 19.0, "S": 31.0, "Sb": 50.0}, "method": "One cell of this glass, which learned potentials quenched from the melt and DFT then relaxed. One cell's values scatter about the glass's. The melts were cooled under a load, which was chosen to bring six trial glasses near their measured densities. So fast a quench leaves more disorder than a real glass has, and the composition may really crystallise or unmix. VASP then calculated the cells in r²SCAN+rVV10 at one k-point, without spin. A learned potential proposes how the ions follow a strain or a field, and directions in which it slides are pinned. That can leave one cell's modulus a fifth too high. The moduli are Voigt's averages, an upper bound. Neighbours are counted within 0.4 Å of the sum of their covalent radii but not across four-membered rings, and their means are over the atoms. The mean bond length averages each kind of bond's median. The formation energy is from the elements' crystals and molecules, with no correction. The electrons' responses are plain r²SCAN's. The spectrum is of independent electrons on a finer mesh, with the empty bands raised by HSE06's shift. Tauc's line is fitted where α is 100,000 to 400,000 per cm. The index is at 1550 nm, from that spectrum alone. The index leaves out the defects' absorption, below the Tauc gap or under 0.25 eV in r²SCAN. A nearly gapless cell's index can be a fifth from the others'.", "check_against_measurements": {"summary": "Against measurements on chalcogenide films and glasses, this method's mean error, and its root-mean-square error in a change, were: density 3% low and 4% (32 cases, and 1 with no value); Young's modulus 14% low and 20% (32 cases); index 7% high and 11% (18 cases); dielectric constant κ 4% high and 24% (8 cases, and 2 with no value); Tauc gap 22% low and 29% (27 cases). Over amorphous materials of all sorts, they were 1% high and 2% for 50 bond lengths, and 1% high and 13% for 53 coordination numbers. Between like materials the Tauc gap did no better than predicting no change. There were too few cases to judge dielectric constant κ. No formation energy or thermal conductivity was compared.", "properties": {"density": {"bar": "met", "least_change_taken_as_resolved": "10%"}, "Young's modulus": {"bar": "missed, with an error in a change of 20%, against a bar of 13% and 44% for predicting no change", "least_change_taken_as_resolved": "22%"}, "refractive index": {"bar": "missed, with an error in a change of 11%, against a bar of 3.5% and 22% for predicting no change", "least_change_taken_as_resolved": "13%"}, "mean bond length": {"bar": "missed, with an error in a change of 2.7% among films, against a bar of 2% and 22% for predicting no change", "least_change_taken_as_resolved": "4%"}, "mean coordination number": {"bar": "missed, with an error in a change of 13% (15% among films), against a bar of 10% and 69% for predicting no change", "least_change_taken_as_resolved": "17%"}}, "failed": {"Tauc gap, between like materials": "an error in a change of 29%, against a bar of 9% and 24% for predicting no change"}}, "atoms_in_the_cell": {"As": 19, "S": 30, "Sb": 49}, "density_g_per_cm3": 4.987, "youngs_modulus_gpa": 26.882, "mean_coordination": 2.857, "mean_bond_length_angstrom": 2.637, "formation_energy_ev_per_atom": -0.03, "bulk_modulus_gpa": 21.765, "shear_modulus_gpa": 10.386, "failures": [], "structure_from_the_learned_potential": {"cubic_cell_side_angstrom": 13.95, "positions_angstrom": {"As": [[4.686, 2.237, 4.34], [4.904, 13.124, 2.3], [1.655, 1.327, 10.755], [2.603, 9.122, 7.457], [12.804, 3.463, 8.633], [1.89, 1.418, 6.876], [7.518, 11.771, 13.281], [11.418, 8.538, 2.505], [2.407, 11.091, 5.979], [1.59, 0.757, 2.552], [12.35, 4.214, 10.927], [8.106, 10.297, 11.344], [7.068, 3.842, 6.362], [2.763, 9.919, 3.821], [7.306, 11.83, 9.641], [9.079, 4.685, 7.391], [9.172, 10.984, 0.976], [2.822, 1.509, 0.541], [3.441, 0.104, 4.036]], "S": [[8.585, 8.528, 7.845], [3.882, 4.796, 13.286], [13.549, 8.111, 4.993], [12.989, 1.747, 4.496], [11.018, 10.935, 8.913], [7.111, 4.463, 2.336], [12.847, 1.452, 13.324], [5.974, 10.386, 0.272], [4.805, 9.024, 3.949], [8.393, 7.259, 0.704], [13.193, 6.661, 13.561], [12.188, 5.081, 5.221], [1.909, 7.24, 1.835], [0.454, 7.108, 9.923], [7.819, 7.148, 4.415], [3.771, 6.66, 10.054], [5.384, 6.824, 6.922], [4.489, 13.056, 12.033], [9.556, 1.289, 0.519], [6.442, 4.181, 10.192], [0.508, 3.893, 1.704], [9.482, 0.198, 7.769], [10.155, 13.503, 11.612], [10.747, 4.551, 0.523], [5.183, 7.262, 1.214], [7.074, 1.183, 12.581], [9.71, 3.129, 3.771], [9.179, 6.027, 11.14], [0.275, 12.461, 8.542], [11.621, 7.051, 8.19]], "Sb": [[0.413, 9.528, 9.015], [0.906, 2.772, 12.945], [0.419, 12.174, 12.376], [4.691, 12.276, 6.591], [13.283, 10.264, 1.746], [2.088, 6.363, 11.82], [8.298, 0.692, 3.379], [2.021, 7.732, 5.183], [1.084, 2.978, 3.977], [9.715, 3.601, 10.649], [11.576, 2.394, 1.412], [11.055, 12.798, 3.822], [5.957, 5.574, 4.596], [2.874, 12.856, 13.866], [6.747, 1.208, 5.799], [10.248, 8.715, 0.104], [13.426, 0.212, 6.755], [13.833, 12.278, 4.592], [6.497, 8.96, 6.457], [5.105, 10.3, 8.676], [8.418, 0.494, 10.079], [1.506, 3.203, 8.883], [13.652, 9.153, 13.043], [8.478, 3.202, 13.311], [9.704, 7.005, 6.181], [11.454, 12.405, 0.982], [2.587, 8.984, 13.048], [13.602, 6.217, 1.983], [6.964, 9.777, 2.48], [11.923, 6.869, 10.669], [9.316, 5.534, 2.5], [5.54, 7.98, 11.165], [13.333, 13.92, 10.336], [13.478, 5.686, 7.269], [4.765, 1.547, 11.727], [9.096, 11.719, 7.598], [5.482, 1.118, 8.934], [2.354, 10.772, 10.759], [5.902, 1.717, 1.979], [10.988, 3.034, 5.853], [12.599, 10.119, 6.087], [3.037, 13.628, 8.549], [10.208, 10.081, 4.342], [5.024, 3.85, 8.227], [6.22, 6.008, 13.307], [3.626, 5.454, 1.715], [6.71, 12.196, 4.011], [10.643, 11.147, 11.305], [7.407, 6.387, 9.392]]}}, "structure_relaxed_by_dft": {"cubic_cell_side_angstrom": 14.062, "positions_angstrom": {"As": [[4.712, 2.227, 4.28], [4.914, 13.193, 2.325], [1.688, 1.349, 10.865], [2.663, 9.205, 7.531], [12.894, 3.518, 8.7], [1.911, 1.462, 6.889], [7.613, 11.853, 13.424], [11.568, 8.576, 2.522], [2.362, 11.189, 6.061], [1.559, 0.739, 2.62], [12.488, 4.312, 10.995], [8.162, 10.4, 11.413], [7.107, 3.851, 6.461], [2.794, 10.051, 3.873], [7.425, 11.952, 9.686], [9.146, 4.682, 7.471], [9.288, 10.963, 0.97], [2.781, 1.558, 0.599], [3.468, 0.075, 4.087]], "S": [[8.579, 8.563, 7.925], [3.871, 4.872, 13.417], [13.713, 8.163, 4.981], [13.049, 1.764, 4.496], [11.158, 10.892, 9.117], [7.134, 4.457, 2.327], [12.894, 1.605, 13.342], [6.007, 10.47, 0.221], [4.858, 9.179, 3.936], [8.375, 7.335, 0.792], [13.382, 6.728, 13.579], [12.305, 5.124, 5.299], [1.84, 7.281, 1.906], [0.486, 7.217, 9.995], [7.843, 7.169, 4.513], [3.865, 6.758, 10.26], [5.292, 6.97, 6.856], [4.553, 13.225, 12.199], [9.659, 1.307, 0.495], [6.494, 4.203, 10.382], [0.441, 3.911, 1.719], [9.661, 0.058, 7.747], [10.264, 13.573, 11.696], [10.782, 4.618, 0.548], [5.141, 7.327, 1.26], [7.25, 1.112, 12.557], [9.856, 3.159, 3.78], [9.22, 6.101, 11.223], [0.263, 12.609, 8.596], [11.676, 7.122, 8.258]], "Sb": [[0.458, 9.608, 9.072], [0.92, 2.83, 13.036], [0.451, 12.292, 12.499], [4.623, 12.424, 6.67], [13.35, 10.345, 1.68], [2.135, 6.44, 11.984], [8.311, 0.665, 3.306], [2.093, 7.835, 5.207], [1.029, 2.984, 4.008], [9.861, 3.715, 10.674], [11.678, 2.448, 1.399], [11.144, 12.884, 3.842], [5.973, 5.62, 4.702], [2.916, 13.035, 14.034], [6.758, 1.238, 5.739], [10.322, 8.63, 0.137], [13.54, 0.211, 6.761], [13.919, 12.326, 4.629], [6.51, 9.059, 6.453], [5.172, 10.421, 8.74], [8.649, 0.49, 10.059], [1.493, 3.209, 8.964], [13.766, 9.307, 13.089], [8.581, 3.168, 13.319], [9.711, 7.049, 6.259], [11.5, 12.486, 0.981], [2.581, 9.116, 13.184], [13.626, 6.251, 1.905], [7.012, 9.87, 2.431], [12.075, 6.977, 10.719], [9.356, 5.458, 2.579], [5.678, 8.034, 11.384], [13.471, 14.041, 10.426], [13.55, 5.772, 7.345], [4.931, 1.62, 11.872], [9.297, 11.684, 7.716], [5.526, 1.108, 9.036], [2.366, 10.86, 10.877], [5.946, 1.669, 1.914], [11.062, 3.096, 5.912], [12.76, 10.124, 6.156], [3.018, 13.801, 8.614], [10.354, 10.135, 4.396], [5.113, 3.848, 8.391], [6.287, 6.052, 13.535], [3.581, 5.51, 1.744], [6.821, 12.291, 3.966], [10.715, 11.201, 11.486], [7.396, 6.435, 9.532]]}}, "run_times": ["melt and quench on a learned NEP in LAMMPS, and an anneal on PET-MAD-S 1.6, 6 runs (98 to 102 atoms): 950 to 1,001 s each on 4 vCPUs (AMD EPYC).", "r²SCAN+rVV10 relaxation in VASP, 6 runs (98 to 102 atoms): 393 to 1,028 s each on 16 vCPUs (AMD EPYC, Intel Xeon).", "r²SCAN response to a field in VASP, 3 runs (98 to 102 atoms): 2,109 to 3,022 s each on 16 vCPUs (Intel Xeon).", "r²SCAN+rVV10 force constants in VASP, 3 runs (98 to 102 atoms): 385 to 473 s each on 16 vCPUs (AMD EPYC, Intel Xeon).", "r²SCAN+rVV10 elastic constants in VASP, 6 runs (98 to 102 atoms): 573 to 979 s each on 16 vCPUs (AMD EPYC, Intel Xeon).", "HSE06 levels in VASP, 4 runs (98 to 102 atoms): 168 to 199 s each on 16 vCPUs (AMD EPYC, Intel Xeon).", "r²SCAN optical spectrum in VASP, 4 runs (98 to 102 atoms): 369 to 758 s each on 16 vCPUs (AMD EPYC, Intel Xeon).", "r²SCAN response to a field in VASP, with no result: 4,684 s on 16 vCPUs (Intel Xeon)."]}